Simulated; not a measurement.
{"formula": "NaYCoWO6", "space_group": "P2_1", "property": "magnetic ground state among collinear orders", "method": {"name": "r²SCAN+U (U = 2.3 eV on Co and 3 eV on W)", "program": "dft", "known_error": "On oxides and halides with a U in our tests, it told rightly whether a magnet has a net moment or is an antiferromagnet in 158 of 184, missed measured ordered moments by 0.3 μB on average, and gave an order to 10 of 11 that really have none. Its competing phases and elements may have used one too. Put on one zero, their energies agreed within 0.13 meV per atom in nine of ten, but about one magnetic run in fifty ended in another state."}, "notes": ["The moments are spins alone, and a site's is that within a sphere whose radius is about 0.4 of its atom's shortest bond.", "A label such as O3 counts that element's sites, in the structure's order.", "The values with spin–orbit coupling rest on a further run, with no atom moved and the spins started along c. All the others leave it out.", "In our tests on oxides, the gap in r²SCAN with a U missed measured ones by 0.5 eV on average, and was about as often too wide as too narrow."], "caution": "Some of these results are doubtful; see the notes after them.", "values": {"magnetic_order": "antiferromagnetic", "kind_of_order_is_decided_in_this_method": true, "net_moment_μB_per_formula_unit": 0.0, "site_moments_μB": {"Co": [2.61, -2.61], "O3": [0.04, -0.04]}, "with_spin_orbit": {"sizes_of_spin_moments_μB": {"Co": 2.61}}, "without_it_on_the_same_k_points": {"sizes_of_spin_moments_μB": {"Co": 2.61}}, "list_of_orders": [{"order": "the ground state's order (spins opposed in all of the Co–Co pairs at 5.34 Å, 2/3 at 5.46 Å and none at 5.49 Å)", "energy_meV_per_magnetic_atom": -3.0}, {"order": "spins opposed in all of the Co–Co pairs at 5.34 Å, 1/3 at 5.46 Å and all at 5.49 Å", "energy_meV_per_magnetic_atom": -2.3}, {"order": "spins opposed in none of the Co–Co pairs at 5.34 Å, 2/3 at 5.46 Å and none at 5.49 Å", "energy_meV_per_magnetic_atom": -1.8}, {"order": "spins opposed in none of the Co–Co pairs at 5.34 Å, half at 5.46 Å and half at 5.49 Å", "energy_meV_per_magnetic_atom": -1.4}, {"order": "parallel spins", "energy_meV_per_magnetic_atom": 0}]}, "structure": {"cell": {"a": 5.344, "b": 5.535, "c": 7.78, "beta": 90.23}, "sites": [["Na", "2a", 0.2461, 0, 0.0012], ["Y", "2a", 0.2656, 0.105, 0.5007], ["Co", "2a", 0.2496, 0.5453, 0.7508], ["W", "2a", 0.2393, 0.5398, 0.235], ["O", "2a", 0.0542, 0.2174, 0.7796], ["O", "2a", 0.0787, 0.2407, 0.214], ["O", "2a", 0.1418, 0.5025, 0.4945], ["O", "2a", 0.3312, 0.5733, 0.0118], ["O", "2a", 0.4364, 0.8172, 0.3166], ["O", "2a", 0.4668, 0.846, 0.6861]], "relaxed_in": "r²SCAN+U (U = 2.3 eV on Co and 3 eV on W)", "starting_structure": "a calculated one from the Open Quantum Materials Database"}, "ground_state": {"method": "r²SCAN+U", "program": "dft", "energy_above_hull_meV_per_atom": 1}, "notes_on_the_results": {"notes": ["By their coarse meshes of k-points, the list's energies can be several meV off.", "Spins are opposed in all of the Co–Co pairs at 5.34 Å and in 2/3 at 5.46 Å. The spins form alternating (101) layers, 4.4 Å apart.", "This is the lowest state found from 11 collinear starts. The list's distances and energies, per Co, are from rougher runs with fewer k-points, on the structure relaxed from parallel spins. With the full k-points, and relaxed only where that promised a gain, this state lies 3.0 meV per Co below parallel spins. Relaxing this order promised next to no gain, so its structure is the one to which the parallel start relaxed. The list leaves out further states, from −1.0 up.", "The electrons with a U may settle in several states, and this is the lowest that a search found in this cell."]}}